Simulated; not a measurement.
{"formula": "K5LiBi2", "space_group": "P6_3/mmc", "property": "band gap", "method": {"name": "HSE06, without phonons or spin–orbit coupling, but for the values that name the coupling", "program": "dft", "known_error": "In our tests on 56 compounds of Tl, Pb or Bi, HSE06 without spin–orbit coupling missed the measured gap by 0.5 eV on average, and was usually too wide."}, "notes": ["The change that spin–orbit coupling makes to the gap is from HSE06 made self-consistent with it.", "The gap with the coupling is the one to compare with measurement.", "In our tests on 16 gaps under 4 eV, HSE06 with the coupling was 0.2 eV narrower than measured on average, and it can be 1 eV narrower in an ionic crystal.", "The remaining notes are on the crystal's structure and ground state.", "The ground state's two gaps alone don't show whether spin–orbit coupling has inverted the bands."], "caution": "Some of these results are doubtful; see the notes after them.", "values": {"band_gap_eV": 0.53, "gap_type": "indirect, but nearly direct", "valence_top_at": "M", "conduction_bottom_at": "Γ", "least_direct_gap_eV": 0.56, "least_direct_gap_at": "Γ", "band_gap_with_spin_orbit_eV": 0.07, "gap_type_with_spin_orbit": "direct, or nearly so", "least_direct_gap_with_spin_orbit_eV": 0.07}, "structure": {"cell": {"a": 6.117, "c": 20.677}, "sites": [["K", "2c", "1/3", "2/3", 0.25], ["K", "4e", 0, 0, 0.1349], ["K", "4f", "1/3", "2/3", 0.0517], ["Li", "2d", "1/3", "2/3", 0.75], ["Bi", "4f", "1/3", "2/3", 0.6218]], "relaxed_in": "r²SCAN+rVV10", "starting_structure": "a calculated one from the Alexandria database"}, "ground_state": {"method": "r²SCAN+rVV10", "program": "dft", "energy_above_hull_meV_per_atom": 23, "band_gap_eV": 0.43, "band_gap_with_spin_orbit_eV": 0.06, "magnetic_order": "none"}, "notes_on_the_results": {"notes": ["In so narrow a gap the coupling may have inverted the bands, which this calculation doesn't check."]}, "run_times": {"this_property": ["HSE06 single point with band energies (16 atoms, 50 k-points, bands at 4 k-points): 44 s on 32 vCPUs (Intel Xeon).", "HSE06 single point with band energies, 2 runs (16 atoms, bands at 4 k-points): 34 s (9 k-points) and 43 s (16 k-points) on 16 vCPUs (Intel Xeon).", "HSE06+SOC single point (16 atoms, 16 k-points): 91 s on 32 vCPUs (Intel Xeon).", "HSE06+SOC single point with band energies, 3 runs (16 atoms, 16 k-points, bands at 3 k-points): 4.1 to 7.7 min each on 16 vCPUs (Intel Xeon), summing to 18 min.", "Together these used 6.2 vCPU-hours."]}}